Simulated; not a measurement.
{"formula": "La3CuSn2", "space_group": "Pnma", "property": "electric field gradients and quadrupole couplings", "method": {"name": "r²SCAN", "program": "dft", "known_error": "In our tests on 74 crystals, none a known magnet or with a U, 83 quadrupole couplings lay typically 10% from the measured ones, but small ones can be far off, and in four salts with nearly degenerate d orbitals Fe's Mössbauer splittings were mostly 1.6 to 3 times too large."}, "notes": ["The gradients are for atoms at rest. Vzz is the tensor's principal value of largest size. A coupling is the size of eQVzz/h, for the isotope's tabulated quadrupole moment Q (Stone, IAEA, INDC(NDS)-0833, 2021). A site's number counts its element's sites in the structure's order.", "Spin–orbit coupling is left out, which can move the gradients at and beside Sn. In our tests it moved some heavy elements' by next to nothing, and Bi's in Bi₂Se₃ by over half.", "The gradients are those of the magnetic state, whose order, uneven filling of the orbitals or slight distortion can give a site a gradient or an asymmetry that the structure's symmetry forbids. Where it makes a site's atoms differ, the largest is given. An NQR line leaves out the hyperfine field of that order, which would split it.", "The remaining notes are on the crystal's structure and ground state.", "r²SCAN can give a metal moments that are too large, or that the real one lacks, and can choose the wrong order."], "structure": {"cell": {"a": 12.741, "b": 4.586, "c": 12.481}, "sites": [["La", "4c", 0.0529, 0.25, 0.1254], ["La", "4c", 0.2137, 0.25, 0.8026], ["La", "4c", 0.3759, 0.25, 0.0619], ["Cu", "4c", 0.1288, 0.25, 0.3711], ["Sn", "4c", 0.3055, 0.25, 0.4977], ["Sn", "4c", 0.476, 0.25, 0.8181]], "relaxed_in": "r²SCAN", "starting_structure": "a calculated one from the Alexandria database"}, "values": {"sites": {"La1": {"Vzz_1e21_V_per_m2": 4.49, "asymmetry": 0.56, "isotope": "139La", "quadrupole_coupling_size_MHz": 22.4, "highest_NQR_line_MHz": 4.63}, "La2": {"Vzz_1e21_V_per_m2": -4.96, "asymmetry": 0.72, "isotope": "139La", "quadrupole_coupling_size_MHz": 24.7, "highest_NQR_line_MHz": 5.01}, "La3": {"Vzz_1e21_V_per_m2": 7.83, "asymmetry": 0.32, "isotope": "139La", "quadrupole_coupling_size_MHz": 39.0, "highest_NQR_line_MHz": 8.28}, "Cu": {"Vzz_1e21_V_per_m2": 5.96, "asymmetry": 0.04, "Vzz_axis": "at 86° to its shortest bond (to Sn)", "isotope": "63Cu", "quadrupole_coupling_size_MHz": 31.7, "highest_NQR_line_MHz": 15.9}, "Sn1": {"Vzz_1e21_V_per_m2": -8.73, "asymmetry": 0.75}, "Sn2": {"Vzz_1e21_V_per_m2": 6.98, "asymmetry": 0.41}}}, "ground_state": {"method": "r²SCAN", "program": "dft", "energy_above_hull_meV_per_atom": 25, "magnetic_order": "ferromagnetic"}, "notes_on_the_results": {"notes": ["Among the atoms of Cu, Vzz lies along 2 different directions.", "By Löwdin's projections, Cu's d orbitals hold 9.72 electrons, and dxy + dx²−y² − (dxz + dyz)/2 − dz² is −0.02, with z along the axis of Vzz. These counts move charge from anions to cations, so they compare only between sites with like neighbours, and to about 0.03 electron. A positive imbalance makes Vzz more positive, but uneven p orbitals, which aren't counted, often outweigh it.", "At La1, La2, La3, Sn1 and Sn2, a coarser mesh of k-points may change the gradient by up to a quarter, or by 0.04 × 10²¹ V/m² where it is small."]}, "run_times": {"this_property": ["r²SCAN single point with electric field gradients, 2 runs (24 atoms, spin-polarised): 3.8 min (126 k-points) and 9.8 min (264 k-points) on 16 vCPUs (Intel Xeon).", "r²SCAN single point (24 atoms, 126 k-points, spin-polarised): 5.6 min on 16 vCPUs (Intel Xeon).", "Together these used 5.1 vCPU-hours."]}}